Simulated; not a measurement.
{"formula": "YbMnGe", "space_group": "Pnma", "property": "magnetic ground state among collinear orders", "method": {"name": "r²SCAN", "program": "dft", "known_error": "On metals of V to Ni other than oxides and halides in our tests, it told rightly whether a magnet has a net moment or is an antiferromagnet in 82 of 96, made strong magnets' net moments 14% too large on average, and gave moments to 13 of 22 that have no magnetic order. Its competing phases and elements may have used any of our builds. Put on one zero, their energies agreed within 0.13 meV per atom in nine of ten, but about one magnetic run in fifty ended in another state."}, "notes": ["The moments are spins alone, and a site's is that within a sphere whose radius is about 0.4 of its atom's shortest bond.", "The values with spin–orbit coupling rest on a further run, with no atom moved and the spins started along c. All the others leave it out.", "r²SCAN binds trivalent Yb too weakly, by about 0.6 eV for each Yb atom beyond its usual error, and divalent YbCl₂ by 0.4, in our tests against measurement. It also puts Yb's filled 4f levels too high, which narrows the gap of a compound of divalent Yb or closes it.", "Plain r²SCAN's moments in the antiferromagnetic metals that we tested were about right where the measured ones are large, but 1 to 2 μB too high where those are about 2 μB or less. Plain r²SCAN also gives moments, small or large, to many metals that have no magnetic order.", "r²SCAN's large moments on Mn made several metals' volumes over 5% too large in our tests."], "caution": "Some of these results are doubtful; see the notes after them.", "values": {"magnetic_order": "antiferromagnetic", "kind_of_order_is_decided_in_this_method": true, "net_moment_μB_per_formula_unit": 0.0, "site_moments_μB": {"Yb": [0.09, -0.09], "Mn": [3.89, -3.89]}, "with_spin_orbit": {"sizes_of_spin_moments_μB": {"Mn": 3.88}}, "without_it_on_the_same_k_points": {"sizes_of_spin_moments_μB": {"Mn": 3.89}}, "list_of_orders": [{"order": "the ground state's order (spins opposed in all of the Mn–Mn pairs at 3.16 Å, none at 4.63 Å and none at 6.13 Å)", "energy_meV_per_magnetic_atom": -165}, {"order": "spins opposed in all of the Mn–Mn pairs at 3.16 Å, half at 4.63 Å and half at 6.13 Å", "energy_meV_per_magnetic_atom": -148}, {"order": "spins opposed in all of the Mn–Mn pairs at 3.16 Å, all at 4.63 Å and all at 6.13 Å", "energy_meV_per_magnetic_atom": -142}, {"order": "spins opposed in half of the Mn–Mn pairs at 3.16 Å, all at 4.63 Å and all at 6.13 Å", "energy_meV_per_magnetic_atom": -132}, {"order": "parallel spins", "energy_meV_per_magnetic_atom": 0}]}, "structure": {"cell": {"a": 7.136, "b": 4.249, "c": 7.926}, "sites": [["Yb", "4c", 0.0167, 0.25, 0.1854], ["Mn", "4c", 0.14, 0.25, 0.5632], ["Ge", "4c", 0.2755, 0.25, 0.8871]], "relaxed_in": "r²SCAN", "starting_structure": "a measured one from the Crystallography Open Database"}, "ground_state": {"method": "r²SCAN", "program": "dft", "energy_above_hull_meV_per_atom": 0}, "notes_on_the_results": {"notes": ["By their coarse meshes of k-points, the list's energies can be several meV off.", "Spins are opposed in all of the Mn–Mn pairs at 3.08 Å and in none at 4.25 Å. The spins form alternating (010) layers, 2.1 Å apart.", "This is the lowest state found from 13 collinear starts. The list's distances and energies, per Mn, are from rougher runs with fewer k-points, on the structure relaxed from parallel spins. With the two compared states relaxed and with the full k-points, this state lies 172 meV per Mn below parallel spins. The list leaves out further states, from −127 up.", "Spin–orbit coupling takes the ground state's density of states at the Fermi level from 0.61 to 2.59 per eV per atom. So large a change may come from a sharp peak, and is then unreliable."]}}